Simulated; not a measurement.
{"property": "hyperfine couplings of a paramagnetic defect, as ESR and ENDOR would see them", "host": "orthorhombic Si₂N₂O", "formula": "Si2N2O", "defect": "C on a site of N next to a vacancy of O", "symbol": "C_N–v_O", "charge": 2, "spin_S": "1/2", "method": "Every coupling is calculated by DFT, and not measured, in the plane-wave PAW program VASP 6.6.1 (a patched build), with the tensors as in Szász, Hornos, Marsman and Gali (Phys. Rev. B 88, 075202). Each is under its method's name: the screened hybrid HSE06; DD-PBE0, an unscreened hybrid with a share of 1/ε∞ = 0.311 of exact exchange (with ε∞ from r²SCAN in our DFT code); the meta-GGA r²SCAN; or the GGA PBEsol. With less exact exchange a trapped carrier tends to spread further. The cell has 160 sites, on r²SCAN's lattice from our DFT code, with the Γ point alone, a cutoff of 400 eV and the PAW files C, N, O and Si_GW. The starting structure and the spin came from an earlier search over sites, shapes and spins, in r²SCAN and HSE06 in our DFT code. HSE06 relaxed it at that spin, aiming at forces under 0.05 eV/Å. Each method was then made self-consistent at that one structure and spin, from HSE06's orbitals. The contact term includes VASP's perturbative term for the core's polarisation at C, N and O, which VASP finds with a GGA's potential in every method. It leaves out the frozen core's polarisation at Si. The calculation is scalar-relativistic, with no spin–orbit coupling, and so has no g shift and no orbital term. It has no vibrations either. Nuclear spins, moments and abundances are from EasySpin's table, after Stone (IAEA INDC(NDS)-0658 and 0650).", "lab_check": "For nuclei other than transition-metal guests' own, the method passed its check against 73 measured couplings of 45 centres: HSE06's median error in a coupling's size was 7%, with 65 within 30%. DD-PBE0's was 7%, r²SCAN's 10% and PBEsol's 19%. HSE06's median error in 16 measured quadrupole couplings' sizes was 8%, and 58 of 71 centres had the point group of their source's model. Signs weren't checked, and many of the measured values were read from abstracts or from others' tables. Another 8 measured centres have no finished calculation.", "known_error": "In tests in HSE06 on a few centres, the largest coupling of the atom with the most spin changed by up to 7% in a cell twice as large (5 centres, in SiC, AlN, Si₃N₄ and HfO₂), by up to 3% with a higher cutoff and finer grids (9 centres), and by under 1% when relaxed further (10). In the first two of those tests, weaker couplings changed by up to 11% and 6%. All of those were at the Γ point. For five more centres in smaller cells of InGaZnO₄, In₂O₃ and ZnO, three of them at a mean-value point, the higher cutoff and finer grids changed none by over 4%. In narrower gaps the spin reaches further, and the errors are larger: for Se⁺ in Si, in PBEsol, 512 sites on a mesh changed the nearest Si's coupling by about 20%, and a weaker one by over a factor of two. Each PAW file was tested on a few small radicals or free ions, against all-electron X2C in PySCF in the same functional, with the coupling's operator by our own code. Each isotope below has VASP's error in a for the worst test with s-like spin, and for the worst with pure p or d spin, whose a comes from polarisation alone, where there was such a test. Those errors are percentages of the all-electron HSE06 value, and a positive one lies on the side away from zero. With p or d spin, much of r²SCAN's and PBEsol's difference from HSE06 in a is this error in the core's treatment, so b and the atoms' spins compare the functionals more fairly. The field gradients weren't tested in that way. Quadrupole couplings of B, Zn, Ga, Ge and In may be somewhat off. Searching 61 defects again, with three times the random moves, found a lower state at 7 of their 183 stable charges (4%).", "definitions": "Couplings are for H = S·A·I, with the state's whole spin S, and include the sign of the isotope's magnetic moment. The isotropic part a is the contact term. The axial part b is half of the dipolar principal value of largest size, so an axial tensor has a + 2b along its axis and a − b across it. At g = 2, 28.0 MHz splits a line by 1 mT. Vzz is the electric field gradient's principal value of largest size, and η is |Vxx − Vyy|/|Vzz|. In the methods other than HSE06, b and Vzz are from the principal values whose axes lie nearest to HSE06's. An atom's spin is the net spin, in electrons, of all the space that is nearer to it than to any other atom, so a vacancy's is shared among its neighbours. The parts by angular momentum are those within its PAW sphere, which misses much of a diffuse orbital and can take in some of a neighbour's. Places are in Å from the defect's middle. They and the axes are in the Cartesian frame of the primitive cell below. A small v is a vacancy.", "structure_in_HSE06": {"in_words": "One C lies on a 3-fold site of N, with 3 Si at 1.80 to 1.81 Å. A 2-fold site of O is empty, 3.53 Å from the C.", "atoms_as_element_x_y_z_spin": ["C 0.96 0.24 1.46 0.80", "Si 1.97 -1.07 0.75 0.02", "Si 0.58 1.82 0.69 0.02", "Si 0.60 0.08 3.23 0.01", "Si -3.11 0.19 -1.76 0.00", "Si 1.21 0.20 -1.75 0.00"]}, "spin_on_all_atoms_by_element": {"HSE06": {"C": 0.8, "N": 0.09, "O": 0.06, "Si": 0.06}, "DD-PBE0": {"C": 0.81, "N": 0.08, "O": 0.06, "Si": 0.05}, "r²SCAN": {"C": 0.79, "N": 0.1, "O": 0.07, "Si": 0.04}, "PBEsol": {"C": 0.73, "N": 0.13, "O": 0.08, "Si": 0.06}}, "isotopes": {"¹³C": {"I": "1/2", "γ/2π_MHz/T": 10.708, "natural_abundance_percent": 1.07, "tests_on_radicals": {"with s-like spin": {"all_electron_a_in_HSE06_MHz": 288, "VASP's_error_percent": {"HSE06": 1, "r²SCAN": 9, "PBEsol": 5}}, "with pure p spin": {"all_electron_a_in_HSE06_MHz": 83.2, "VASP's_error_percent": {"HSE06": 5, "r²SCAN": 40, "PBEsol": 19}}, "VASP's_error_in_b_in_HSE06_percent": 3}}, "²⁹Si": {"I": "1/2", "γ/2π_MHz/T": -8.465, "natural_abundance_percent": 4.6832, "tests_on_radicals": {"with s-like spin": {"all_electron_a_in_HSE06_MHz": -416, "VASP's_error_percent": {"HSE06": 1, "r²SCAN": -5, "PBEsol": 2}}, "with pure p spin": {"all_electron_a_in_HSE06_MHz": -145, "VASP's_error_percent": {"HSE06": 3, "r²SCAN": -15, "PBEsol": 8}}, "VASP's_error_in_b_in_HSE06_percent": -1}}, "¹⁷O": {"I": "5/2", "γ/2π_MHz/T": -5.774, "Q_barn": -0.0256, "natural_abundance_percent": 0.038, "tests_on_radicals": {"with s-like spin": {"all_electron_a_in_HSE06_MHz": -275, "VASP's_error_percent": {"HSE06": 3, "r²SCAN": 15, "PBEsol": 6}}, "with pure p spin": {"all_electron_a_in_HSE06_MHz": -58.8, "VASP's_error_percent": {"HSE06": 5, "r²SCAN": 69, "PBEsol": 19}}, "VASP's_error_in_b_in_HSE06_percent": 2}}, "¹⁴N": {"I": "1", "γ/2π_MHz/T": 3.078, "Q_barn": 0.02044, "natural_abundance_percent": 99.632, "tests_on_radicals": {"with s-like spin": {"all_electron_a_in_HSE06_MHz": 127, "VASP's_error_percent": {"HSE06": 2, "r²SCAN": 13, "PBEsol": 5}}, "with pure p spin": {"all_electron_a_in_HSE06_MHz": 26.2, "VASP's_error_percent": {"HSE06": 6, "r²SCAN": 67, "PBEsol": 22}}, "VASP's_error_in_b_in_HSE06_percent": 3}}}, "about_the_shells": "No symmetry was imposed on the runs. The approximate point group has those of the crystal's operations that keep the nearby atoms within 0.07 Å (0.2 Å in a flexible network, if its bonds match), and the main spins and their couplings within 15%, in HSE06 or on a mesh if one was run. Spins and tensors are averaged over it, since the supercell and its k-point often have less symmetry than the defect. Where they split like nuclei by more than that, the group found is too low. A shell is the nuclei of one element that lie about as far from the defect's middle and whose principal values match within about 5% of the largest, by symmetry or by chance. Its values are their mean, and its place, neighbours and axis are those of one of them. Only the defect's own atoms, those with the most spin and the most strongly coupled are given, and none that lies nearly as close to the defect's image in the next cell. The values are for one frozen structure, whose spin can be gathered on fewer atoms than ESR finds. A real centre that hops or tunnels between like distortions shows their average, and one on another of the host's sites may differ.", "approximate_point_group": "C1", "shells": [{"nucleus": "¹³C", "count": 1, "role": "the defect's own and the one with the most spin in HSE06", "place_Å": "0.96 0.24 1.46", "neighbours": "3 Si at 1.80 to 1.81 Å", "spin_on_each_atom": {"HSE06": 0.799, "DD-PBE0": 0.808, "r²SCAN": 0.789, "PBEsol": 0.733}, "spin_in_its_sphere_in_HSE06": {"s": 0.021, "p": 0.374}, "isotropic_a_MHz": {"HSE06": 60.2, "DD-PBE0": 62.3, "r²SCAN": 110, "PBEsol": 48.3}, "core's_part_of_a_in_HSE06_MHz": -75.7, "axial_b_MHz": {"HSE06": 67.0, "DD-PBE0": 67.4, "r²SCAN": 67.4, "PBEsol": 61.5}, "principal_values_in_HSE06_MHz": [194, -6.83, -6.7], "axis_of_b_in_HSE06": "0.85 0.45 0.27"}, {"nucleus": "²⁹Si", "count": 1, "place_Å": "0.58 1.82 0.69", "from_the_nearest_atom_with_the_most_spin_Å": 1.8, "neighbours": "1 O at 1.62 Å, 2 N at 1.71 to 1.75 Å and 1 C at 1.80 Å", "spin_on_each_atom": {"HSE06": 0.016, "DD-PBE0": 0.016, "r²SCAN": 0.012, "PBEsol": 0.017}, "spin_in_its_sphere_in_HSE06": {"s": -0.004, "p": -0.006, "d": 0.009}, "isotropic_a_MHz": {"HSE06": 38.6, "DD-PBE0": 40.0, "r²SCAN": 39.7, "PBEsol": 32.1}, "axial_b_MHz": {"HSE06": -1.21, "DD-PBE0": -1.23, "r²SCAN": -1.18, "PBEsol": -1.13}, "principal_values_in_HSE06_MHz": [40.7, 38.8, 36.1], "axis_of_b_in_HSE06": "0.88 -0.07 0.47"}, {"nucleus": "²⁹Si", "count": 1, "place_Å": "0.60 0.08 3.23", "from_the_nearest_atom_with_the_most_spin_Å": 1.81, "neighbours": "1 O at 1.62 Å, 2 N at 1.72 Å and 1 C at 1.81 Å", "spin_on_each_atom": {"HSE06": 0.014, "DD-PBE0": 0.014, "r²SCAN": 0.01, "PBEsol": 0.014}, "spin_in_its_sphere_in_HSE06": {"s": -0.004, "p": -0.006, "d": 0.008}, "isotropic_a_MHz": {"HSE06": 35.7, "DD-PBE0": 36.9, "r²SCAN": 36.6, "PBEsol": 30.2}, "axial_b_MHz": {"HSE06": -1.01, "DD-PBE0": -1.04, "r²SCAN": -0.97, "PBEsol": -0.86}, "principal_values_in_HSE06_MHz": [37.4, 35.9, 33.6], "axis_of_b_in_HSE06": "0.91 0.41 -0.09"}, {"nucleus": "²⁹Si", "count": 1, "place_Å": "1.97 -1.07 0.75", "from_the_nearest_atom_with_the_most_spin_Å": 1.8, "neighbours": "1 O at 1.61 Å, 2 N at 1.70 to 1.75 Å and 1 C at 1.80 Å", "spin_on_each_atom": {"HSE06": 0.016, "DD-PBE0": 0.015, "r²SCAN": 0.011, "PBEsol": 0.016}, "spin_in_its_sphere_in_HSE06": {"s": -0.004, "p": -0.005, "d": 0.008}, "isotropic_a_MHz": {"HSE06": 34.8, "DD-PBE0": 36.3, "r²SCAN": 36.1, "PBEsol": 28.8}, "axial_b_MHz": {"HSE06": -1.37, "DD-PBE0": -1.39, "r²SCAN": -1.37, "PBEsol": -1.25}, "principal_values_in_HSE06_MHz": [36.9, 35.5, 32.1], "axis_of_b_in_HSE06": "0.79 0.45 0.41"}, {"nucleus": "¹⁷O", "count": 1, "place_Å": "3.52 -0.68 0.96", "from_the_nearest_atom_with_the_most_spin_Å": 2.77, "neighbours": "2 Si at 1.61 to 1.63 Å", "spin_on_each_atom": {"HSE06": 0.021, "DD-PBE0": 0.021, "r²SCAN": 0.024, "PBEsol": 0.027}, "spin_in_its_sphere_in_HSE06": {"s": 0.002, "p": 0.015}, "isotropic_a_MHz": {"HSE06": -18.9, "DD-PBE0": -19.0, "r²SCAN": -20.4, "PBEsol": -17.7}, "core's_part_of_a_in_HSE06_MHz": 2.19, "axial_b_MHz": {"HSE06": -3.28, "DD-PBE0": -3.16, "r²SCAN": -3.74, "PBEsol": -3.99}, "principal_values_in_HSE06_MHz": [-25.4, -15.6, -15.5], "axis_of_b_in_HSE06": "-0.64 0.67 0.37", "quadrupole_coupling_eQVzz/h_MHz": {"HSE06": -5.12, "DD-PBE0": -5.16, "r²SCAN": -4.84, "PBEsol": -4.76}, "η_in_HSE06": 0.1}, {"nucleus": "¹⁷O", "count": 1, "place_Å": "-0.98 -0.25 3.45", "from_the_nearest_atom_with_the_most_spin_Å": 2.81, "neighbours": "2 Si at 1.62 Å", "spin_on_each_atom": {"HSE06": 0.02, "DD-PBE0": 0.019, "r²SCAN": 0.023, "PBEsol": 0.026}, "spin_in_its_sphere_in_HSE06": {"s": 0.001, "p": 0.015}, "isotropic_a_MHz": {"HSE06": -5.41, "DD-PBE0": -5.75, "r²SCAN": -6.07, "PBEsol": -3.73}, "core's_part_of_a_in_HSE06_MHz": 2.61, "axial_b_MHz": {"HSE06": -3.48, "DD-PBE0": -3.35, "r²SCAN": -3.96, "PBEsol": -4.18}, "principal_values_in_HSE06_MHz": [-12.4, -1.95, -1.9], "axis_of_b_in_HSE06": "-0.43 -0.08 0.90", "quadrupole_coupling_eQVzz/h_MHz": {"HSE06": -5.16, "DD-PBE0": -5.21, "r²SCAN": -4.89, "PBEsol": -4.82}, "η_in_HSE06": 0.14}, {"nucleus": "¹⁴N", "count": 1, "place_Å": "1.51 3.02 1.47", "from_the_nearest_atom_with_the_most_spin_Å": 2.84, "neighbours": "3 Si at 1.71 to 1.74 Å", "spin_on_each_atom": {"HSE06": 0.03, "DD-PBE0": 0.028, "r²SCAN": 0.034, "PBEsol": 0.04}, "spin_in_its_sphere_in_HSE06": {"s": 0.003, "p": 0.02}, "isotropic_a_MHz": {"HSE06": 6.52, "DD-PBE0": 6.62, "r²SCAN": 7.43, "PBEsol": 6.06}, "core's_part_of_a_in_HSE06_MHz": -1.44, "axial_b_MHz": {"HSE06": 1.66, "DD-PBE0": 1.58, "r²SCAN": 1.93, "PBEsol": 2.07}, "principal_values_in_HSE06_MHz": [9.83, 4.89, 4.84], "axis_of_b_in_HSE06": "-0.33 0.93 0.14", "quadrupole_coupling_eQVzz/h_MHz": {"HSE06": -2.14, "DD-PBE0": -2.17, "r²SCAN": -2.01, "PBEsol": -1.93}, "η_in_HSE06": 0.06}, {"nucleus": "²⁹Si", "count": 1, "place_Å": "1.92 4.53 0.72", "from_the_nearest_atom_with_the_most_spin_Å": 4.46, "neighbours": "1 O at 1.62 Å and 3 N at 1.71 to 1.74 Å", "spin_on_each_atom": {"HSE06": 0.003, "DD-PBE0": 0.003, "r²SCAN": 0.004, "PBEsol": 0.004}, "spin_in_its_sphere_in_HSE06": {"s": 0.001, "p": 0.002, "d": 0.001}, "isotropic_a_MHz": {"HSE06": -5.49, "DD-PBE0": -5.34, "r²SCAN": -6.08, "PBEsol": -6.28}, "axial_b_MHz": {"HSE06": -0.77, "DD-PBE0": -0.75, "r²SCAN": -0.83, "PBEsol": -0.85}, "principal_values_in_HSE06_MHz": [-7.03, -4.77, -4.67], "axis_of_b_in_HSE06": "0.35 0.78 -0.52"}], "agreement_between_methods": {"about": "Each is against HSE06. The overlap is 1 − Σ|s − s′|/Σ(|s| + |s′|) over all atoms, and is 1 where their spins are the same. The counts and the mean are over the shells above that have a principal value of 5 MHz or more in HSE06, and the mean is of the changes' sizes, in the principal value whose axis lies nearest to that of HSE06's largest.", "DD-PBE0": {"overlap_of_the_atoms'_spins": 0.99, "shells_with_the_same_sign_of_a": "8 of 8", "same_strongest_shell": true, "mean_change_in_the_largest_principal_value_percent": 2}, "r²SCAN": {"overlap_of_the_atoms'_spins": 0.98, "shells_with_the_same_sign_of_a": "8 of 8", "same_strongest_shell": true, "mean_change_in_the_largest_principal_value_percent": 10}, "PBEsol": {"overlap_of_the_atoms'_spins": 0.93, "shells_with_the_same_sign_of_a": "8 of 8", "same_strongest_shell": true, "mean_change_in_the_largest_principal_value_percent": 10}}, "host_crystal": {"space_group": "Cmc2_1", "primitive_cell_Å": ["0.0000 0.0000 4.8559", "4.4423 2.7505 0.0000", "-4.4423 2.7505 0.0000"], "supercell_matrix": [[-2, 2, 1], [-2, -2, -1], [0, -2, 1]], "nearest_image_Å": 13.5}, "run_times": ["a rough start in PBEsol or PBEsol+U, an HSE06 relaxation, and the couplings in HSE06 and then in the three other methods, in VASP (159 atoms): 4,976 s on 16 vCPUs (Intel Xeon)."]}